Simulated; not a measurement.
{"formula": "C13H14O6", "space_group": "P-1", "property": "spin–orbit splittings at the band edges", "method": {"name": "r²SCAN with spin–orbit coupling", "program": "dft", "known_error": "In our tests on 11 semiconductors with no atom heavier than tellurium, r²SCAN's split-off energies were typically 5% under the measured ones (in Carrier and Wei, arXiv:cond-mat/0403409), while its gaps are usually too narrow, and its spin splittings have had only one test against measurement (Sakano et al., arXiv:1205.3005)."}, "notes": ["The bands, and so the gap, were made self-consistent with spin–orbit coupling, with no atom moved.", "The crystal has an inversion, which with time reversal keeps every level twofold, so no band's spins are split.", "Coordinates of k are in the reciprocal axes of the conventional cell.", "The remaining notes are on the crystal's structure and ground state.", "In a crystal of molecules, the gap in r²SCAN+rVV10 was typically 35 to 45% narrower than by G₀W₀ in our tests."], "values": {"r²SCAN_gap_without_the_coupling_eV": 3.6, "r²SCAN_gap_with_the_coupling_eV": 3.6, "valence_top_at": "zone-boundary point k = (0.5, 0, 0)", "conduction_bottom_at": "zone-boundary point k = (0, 0, 0.5)", "valence_spin_splitting_meV": 0, "valence_spin_splitting_coefficient_α_eV_Å": 0, "conduction_spin_splitting_meV": 0, "conduction_spin_splitting_coefficient_α_eV_Å": 0}, "structure": {"cell": {"a": 4.568, "b": 9.524, "c": 13.992, "alpha": 87.2, "beta": 86.18, "gamma": 79.38}, "sites": [["C", "2i", 0.0416, 0.0199, 0.1655], ["C", "2i", 0.0508, 0.3348, 0.9264], ["C", "2i", 0.0665, 0.6776, 0.4755], ["C", "2i", 0.0781, 0.902, 0.1077], ["C", "2i", 0.0821, 0.207, 0.8679], ["C", "2i", 0.1591, 0.8211, 0.4619], ["C", "2i", 0.1544, 0.9708, 0.7535], ["C", "2i", 0.2209, 0.1325, 0.1381], ["C", "2i", 0.2773, 0.1979, 0.7868], ["C", "2i", 0.2929, 0.4451, 0.2647], ["C", "2i", 0.3153, 0.0796, 0.7298], ["C", "2i", 0.3582, 0.3461, 0.1823], ["C", "2i", 0.4682, 0.9364, 0.3548], ["H", "2i", 0.0296, 0.0933, 0.5509], ["H", "2i", 0.0422, 0.348, 0.5869], ["H", "2i", 0.0913, 0.3197, 0.4623], ["H", "2i", 0.0544, 0.4881, 0.2734], ["H", "2i", 0.1665, 0.5672, 0.9672], ["H", "2i", 0.1825, 0.8797, 0.7083], ["H", "2i", 0.2329, 0.8958, 0.0453], ["H", "2i", 0.2579, 0.5929, 0.4881], ["H", "2i", 0.2699, 0.8487, 0.5233], ["H", "2i", 0.3011, 0.3999, 0.1137], ["H", "2i", 0.3658, 0.3892, 0.3313], ["H", "2i", 0.4117, 0.5339, 0.2509], ["H", "2i", 0.4024, 0.2825, 0.7694], ["H", "2i", 0.4077, 0.7051, 0.8246], ["O", "2i", 0.1526, 0.6587, 0.0026], ["O", "2i", 0.1784, 0.2363, 0.2014], ["O", "2i", 0.2029, 0.4282, 0.9072], ["O", "2i", 0.3699, 0.815, 0.3791], ["O", "2i", 0.3885, 0.1302, 0.0672], ["O", "2i", 0.389, 0.0471, 0.3964]], "relaxed_in": "r²SCAN+rVV10", "starting_structure": "a measured one from the Crystallography Open Database"}, "ground_state": {"method": "r²SCAN+rVV10", "program": "dft", "energy_above_hull_meV_per_atom": 177, "magnetic_order": "none"}, "notes_on_the_results": {"notes": ["Without the coupling, neither edge is a threefold level that lies clear of the other bands, so no split-off energy is given.", "The remaining notes are on the crystal's structure and ground state.", "Its volume ends 6% smaller than in the measured structure from which it began. The calculation leaves out thermal and zero-point expansion."]}, "run_times": {"this_property": ["r²SCAN single point, 2 runs (66 atoms): 12 s (16 k-points) and 37 s (64 k-points) on 16 vCPUs (Intel Xeon).", "r²SCAN single point with band energies, 2 runs (66 atoms, 16 k-points): 9 s (bands at 51 k-points) and 36 s (bands at 70 k-points) on 16 vCPUs.", "r²SCAN+SOC single point with band energies (66 atoms, 16 k-points, with a search for the band edges over many further k-points): 12 s on 16 vCPUs (AMD EPYC).", "Together these used 28 vCPU-minutes."]}}